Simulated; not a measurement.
{"formula": "MgSiN2", "space_group": "I-42d", "property": "large polarons", "method": {"name": "r²SCAN, by Fröhlich's model and Feynman's solution of it, from the band masses, the Born charges and the vibrations at Γ", "program": "dft", "known_error": "In our tests on six simple semiconductors and halides, the electrons' coupling lay within 20% of the value that follows from measurements in five (listed by Devreese, arXiv:cond-mat/0004497) and was half of it in CuCl (whose measured phonon we took from memory), and holes, edges of d or f bands and compounds of Pb, Bi or Po weren't tested."}, "notes": ["Masses are in electron masses, at the polar phonons' energy from each band edge, and α is the Fröhlich coupling. The model leaves out short-range forces, which can trap a carrier whatever its α.", "Here k is in the reciprocal vectors of the cell that is given.", "The remaining notes are on the crystal's structure and ground state.", "The gap in r²SCAN is typically 20 to 30% too narrow, by our tests."], "values": {"electron_frohlich_coupling": 0.931, "electron_polaron_binding_meV": 97, "electron_polaron_mass_m_e": 0.51, "hole_frohlich_coupling": 1.85, "hole_polaron_binding_meV": 195, "hole_polaron_mass_m_e": 2.9, "mean_longitudinal_polar_phonon_meV": 103}, "structure": {"cell": {"a": 4.592, "c": 8.012}, "sites": [["Mg", "4a", 0, 0, 0], ["Si", "4b", 0, 0, 0.5], ["N", "8d", 0.3126, 0.25, 0.125]], "relaxed_in": "r²SCAN", "starting_structure": "a calculated one from the Materials Project"}, "ground_state": {"method": "r²SCAN", "program": "dft", "energy_above_hull_meV_per_atom": 33, "magnetic_order": "none"}, "notes_on_the_results": {"notes": ["ε∞ is 4.16 and ε₀ is 8.50, and 1/ε∞ − 1/ε₀, as a mean over directions, is 0.122. The longitudinal polar modes that screen most lie between 60 and 126 meV.", "Electrons, at Γ: the conductivity mass is 0.43, and α uses ⟨√m⟩² = 0.43. Summed over the polar modes, α is 0.93, and with a mean phonon of 103 meV the length √(ħ/2mω) is 9.3 Å. The polaron is bound by 96.9 meV, and its mass is 0.51.", "Holes, at a point near k = (0.32, 0.02, 1): the conductivity mass is 2.0, and α uses ⟨√m⟩² = 1.7. Summed over the polar modes, α is 1.85, and with a mean phonon of 103 meV the length √(ħ/2mω) is 4.7 Å. That is only a few atomic spacings, so the model's values are rough. The polaron is bound by 195 meV, and its mass is 2.9. Another valley at a point near k = (0.47, 0, 0.44), 0.09 eV further from the gap, is left out.", "Each band within 0.12 eV of an edge is calculated out to 0.4 Å⁻¹ from it, and interpolated smoothly between the calculated directions. The conductivity mass is from the carriers' mean squared speed in those bands, by Boltzmann's weights. Their kT is set to two fifths of the phonons' energy, so that a parabolic band's current would be carried at that energy.", "For the coupling and the range of masses, a band is taken as a parabola in each direction, which understates α and the polaron's mass where it flattens further out. Where it doesn't reach the phonons' energy, the parabola is fitted where it comes nearest to that, and is rough. In the coupling, a split-off band counts by its Boltzmann factor at 300 K, or is left out if it's over 0.04 eV away and flat in some direction. A polaron's mass is the conductivity mass times the factor that Feynman's whole solution gives for the ellipsoid that best fits its band.", "The remaining notes are on the crystal's structure and ground state.", "The crystal lies 33 meV per atom above another structure of this formula, one from the Materials Project in space group Pna2_1."]}, "run_times": {"this_property": ["r²SCAN DFPT Γ-point phonons, permittivity and Born charges with their ground state (8 atoms, 5×5×5 k-mesh, further k-points of its own for the field's response): 24 s on 4 vCPUs (AMD EPYC).", "r²SCAN single point with band energies, 6 runs (8 atoms, 5×5×5 k-mesh): from 4 s (bands at 8 k-points) to 11 s (bands at 197 k-points) on 4 vCPUs (AMD EPYC), summing to 41 s.", "Together these used 4.3 vCPU-minutes."]}}